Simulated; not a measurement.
{"formula": "Cu2ZrTe2S", "space_group": "C2/m", "property": "surface energy and band edges", "of": {"face": "(1 0 0)", "termination": "Cu, with TeS at 0.75 Å beneath it as cut"}, "method": {"name": "r²SCAN on a slab, with HSE06 for the band edges that are marked so", "program": "dft", "known_error": "In our tests on ten faces, ionisation energies were on average 0.4 eV off in HSE06 and 0.8 in r²SCAN, and up to 1.1 and 1.7 too low (MgO), and seven faces' affinities 0.3 and 0.4 eV off on average, and up to 0.9 and 1.2; the surface energy is untested."}, "notes": ["The cut breaks 6.9 Cu–S (2.39 Å) bonds per nm², besides 3.4 Cu–Cu (2.66 Å) contacts, for the two new faces together.", "The slab is bare and stoichiometric. A learned potential (PET-OMat) chose its cut and starting positions, from which r²SCAN relaxed it, with its middle held. A reconstruction may have been missed.", "The values leave out spin–orbit coupling.", "The remaining notes are on the crystal's structure and ground state.", "r²SCAN puts Cu's and Ag's filled d levels too high, so such a compound's gap is typically 0.6 to 1.1 eV too narrow, and can close."], "values": {"surface_energy_J_per_m2": 0.24, "ionisation_energy_eV": 4.5, "electron_affinity_eV": 4.12, "ionisation_energy_hse06_eV": 4.77, "electron_affinity_hse06_eV": 3.97, "gap_at_face_eV": 0.38, "tensile_surface_stress_averaged_over_directions_N_per_m": -0.4, "outer_atoms_move_out_from_slab_middle_A": {"Cu": -0.33}}, "structure": {"cell": {"a": 19.664, "b": 4.011, "c": 7.251, "beta": 98.59}, "sites": [["Cu", "4i", 0.0419, 0, 0.1623], ["Cu", "4i", 0.2868, 0, 0.5774], ["Zr", "4i", 0.3614, 0, 0.9519], ["Te", "4i", 0.25, 0, 0.2182], ["Te", "4i", 0.4204, 0, 0.625], ["S", "4i", 0.0811, 0, 0.8781]], "relaxed_in": "r²SCAN", "starting_structure": "a calculated one from the Open Quantum Materials Database", "slab": {"atoms": 36, "thickness_A": 29.2, "surface_cell": {"a": 4.01, "b": 7.25, "gamma": 90.0}}}, "ground_state": {"method": "r²SCAN", "program": "dft", "energy_above_hull_meV_per_atom": 9, "magnetic_order": "none"}, "run_times": {"this_property": ["The learned potential PET-OMat, first guess at the structure, which DFT may not use (12 atoms): 11 s on 4 vCPUs (AMD EPYC).", "The learned potential PET-OMat, screening and relaxations of candidate slabs, 3 runs (at most 128 atoms): from 43 s (1 face) to 3.5 min (14 faces) on 16 vCPUs (AMD EPYC), summing to 5.3 min.", "r²SCAN relaxation in a fixed cell, 6 runs (cell with vacuum): from 27 s (24 atoms, 12 k-points, 4 steps) to 2.9 min (60 atoms, 12 k-points, 6 steps) on 16 vCPUs, summing to 6.0 min.", "r²SCAN single point, 6 runs (cell with vacuum): from 26 s (24 atoms, 21 k-points) to 1.7 min (60 atoms, 14 k-points) on 16 vCPUs (Intel Xeon), summing to 4.8 min.", "r²SCAN single point, 6 runs: from 44 s (12 atoms, 126 k-points) to 76 s (36 atoms, 4 k-points, cell with vacuum) on 4 vCPUs (Intel Xeon), summing to 5.8 min.", "r²SCAN single point with band energies, 3 runs (cell with vacuum): from 82 s (36 atoms, 21 k-points, bands at 24 k-points) to 5.2 min (60 atoms, 14 k-points, bands at 24 k-points) on 16 vCPUs (Intel Xeon), summing to 8.2 min.", "r²SCAN single point with band energies, 2 runs (12 atoms, bands at 1 k-point): 21 s (64 k-points) and 30 s (80 k-points) on 4 vCPUs (Intel Xeon).", "HSE06 single point with band energies (12 atoms, 64 k-points, bands at 5 k-points): 64 s on 16 vCPUs (Intel Xeon).", "HSE06 single point (12 atoms, 64 k-points): 3.9 min on 16 vCPUs (AMD EPYC).", "HSE06 single point, 3 runs (cell with vacuum): from 72 s (24 atoms, 12 k-points) to 2.8 min (24 atoms, 8 k-points) on 16 vCPUs (Intel Xeon), summing to 6.8 min.", "Together these used 10 vCPU-hours.", "These runs were for 3 cuts of its faces together."]}}